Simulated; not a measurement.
{"formula": "ScTi3S6", "space_group": "P-1", "property": "orbital make-up of the electronic states", "method": {"name": "r²SCAN, with Löwdin's projections of the states", "program": "our DFT code", "known_error": "In our tests on 61 crystals, our DFT code and VASP agreed within 0.05 eV on a centre and 1 point on a share nine times in ten, but another choice of orbitals often changes a share by 10 to 60% of itself, and typically moves a centre by 0.1 eV, or by 0.3 for an early metal's d and 0.7 for a metal's p."}, "notes": ["Our DFT code projects the states on free atoms' orbitals, made orthogonal by Löwdin's method, and our own script averages over energy, so counts and shares are approximate.", "A shell's centre is the mean energy of the middle 80% of its filled states, over all its element's atoms, and its marks are the means around their 10% and 90% points. Its count includes its share of the bonds, so a formally empty shell has one too.", "Energies are from the Fermi level, and states are counted down to −17 eV. A shell may have gaps between its marks, so its centre is a mean and needn't be a level. Weight in a distant band can pull a mark far out, and the centre too.", "Densities of states are of both spins, and are converged to about 5%, except beside narrow peaks and in dips. Those at the Fermi level are averaged over about 0.1 eV, so beside a steep edge they take in its tail.", "The rest of the states lies in shells that aren't named, such as most elements' outer s, or in no orbital, as between the atoms. Most metals' empty p shells aren't projected on, so their neighbours' counts and shares take in part of that weight.", "The d shell of Sc is wide enough to take in part of the neighbours' states, so its weight in the filled states and at the Fermi level can be too high."], "caution": "The crystal's structure or ground state is in some doubt; see the notes after the results.", "structure": {"cell": {"a": 5.995, "b": 6.013, "c": 7.017, "alpha": 65.45, "beta": 65.17, "gamma": 60.19}, "sites": [["Sc", "1a", 0, 0, 0], ["Ti", "1h", 0.5, 0.5, 0.5], ["Ti", "2i", 0.1605, 0.1911, 0.4892], ["S", "2i", 0.0909, 0.4174, 0.742], ["S", "2i", 0.2401, 0.9074, 0.2702], ["S", "2i", 0.4183, 0.762, 0.732]], "relaxed_in": "r²SCAN", "starting_structure": "a calculated one from the Open Quantum Materials Database"}, "values": {"filled_shells": {"Sc 3d": {"electrons_per_atom": 1.6, "centre_eV": null, "lower_mark_eV": null, "upper_mark_eV": -1.0}, "Ti 3d": {"electrons_per_atom": 2.7, "centre_eV": -3.16, "lower_mark_eV": null, "upper_mark_eV": -0.4}, "S 3p": {"electrons_per_atom": 4.7, "centre_eV": -4.04, "lower_mark_eV": -5.7, "upper_mark_eV": -2.4}}, "states_at_the_fermi_level_per_eV_per_atom": 0.19, "mean_states_per_eV_per_atom_in_ranges_from_the_fermi_level": {"−1.5 to 0 eV": 0.21, "−0.3 to 0 eV": 0.24, "0 to 0.3 eV": 0.48, "0 to 1.5 eV": 0.96}, "shares_at_the_fermi_level_percent": {"Ti 3d": 75, "S 3p": 11, "Sc 3d": 10, "the rest": 4}, "states_at_the_fermi_level_per_eV_per_atom_of_its_element": {"Sc 3d": 0.18, "Ti 3d": 0.47, "S 3p": 0.033}}, "ground_state": {"method": "r²SCAN", "program": "our DFT code", "energy_above_hull_meV_per_atom": 29, "magnetic_order": "antiferromagnetic"}, "notes_on_the_results": {"notes": ["Part of Sc 3d lies far down, among the s bands, which pull its lower mark down to −10.7 eV, and can pull its centre too, which comes out at −4.24 eV, so neither is given as a value.", "Part of Ti 3d lies far down, among the s bands, which pull its lower mark down to −7.9 eV, so that isn't given as a value.", "Within 1.5 eV of the Fermi level the density of states, per eV and atom and averaged over about 0.1 eV, is highest (1.40) at +1.40 eV. Unaveraged, it is under 0.002, as in a gap or a very light band, from about −1.23 to −0.78 eV.", "The remaining notes are on the crystal's structure and ground state.", "The crystal's relaxation began in space group R-3 with 10 atoms in the primitive cell, and didn't keep that symmetry.", "DFT often gives a metal weak moments that the real one lacks, so this one's may not be real.", "Against the structure on which the magnetic orders were first compared, the lowest one's relaxation shifts atoms by up to 0.11 Å.", "The ground state's bands, in r²SCAN, touch or overlap only slightly, and that functional can close a real gap."]}, "run_times": {"this_property": ["Our DFT code, r²SCAN single point with density of states (20 atoms, 168 k-points, 924-point k-mesh for the density of states, spin-polarised): 4.4 min on 16 vCPUs (AMD EPYC)."]}}